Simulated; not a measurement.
{"subject": "Diffusion of one Ag adatom on bare NiAl(110)", "series": ["Adatoms on bare NiAl(110), in which the adatom changes", "Ag adatoms on bare faces of compounds and semiconductors, in which the substrate changes"], "substrate": "The cell has Al₃₂Ni₃₂ and one adatom, in 11.43 × 9.90 Å at 125°, and is 21.6 Å high. The slab was cut from the bulk crystal, with 4 atomic layers. The lowest 2 are held at the bulk's places. Its lattice constants are r²SCAN+rVV10's. The clean slab was relaxed in each semilocal method, also from one random shake, which found nothing lower by over 0.02 eV.", "method": {"r²SCAN+rVV10": "Plane-wave PAW in the DFT code, with a cutoff of 510 eV (the middle of a smooth one), 3 × 3 k-points centred on Γ, Gaussian smearing of 0.15 eV extrapolated to zero, and a dipole correction. Sites and saddles were run without spin, unless a test of each found a lower magnetic state. Each site and saddle is converged to 0.03 eV/Å on DFT's own forces, and each saddle's DFT curvature along its path is negative or nearly zero, unless a doubt says otherwise. Forces had an SCF tolerance of 1e-6 eV an atom, which is looser than the default. Each energy had the default, and the program's search for lower electronic states.", "rev-vdW-DF2": "Converged in the same way in the same cell, with a cutoff of 420 eV. Its points began at r²SCAN+rVV10's, and it had no search of its own for other sites or paths.", "RPBE": "Converged in the same way in the same cell, with a cutoff of 420 eV. Its points began at r²SCAN+rVV10's, and it had no search of its own for other sites or paths.", "search": "The learned potential PET-OMat-S v1.0.0, corrected to this case's 12 r²SCAN+rVV10 points, proposed the structures. From 5 unlike places it found 2 sites and traced 3 paths between sites. Exchange with the surface's atoms isn't covered. Every energy here is DFT's, but which sites a saddle joins, and the stability of each point in other directions, rest on that corrected potential.", "left_out": "The energies have no zero-point or thermal part, and no spin–orbit coupling. The cell is neutral, and the surface has no defects but those named."}, "known_errors": ["Against 87 measured barriers on flat faces, mostly of metals, r²SCAN+rVV10's median error is 26% (0.08 eV), more often too high than too low, which misses our mark of 20%. Between cases that share an adatom or a substrate and differ by over 0.1 eV, it has the right order in 169 of 186 pairs, with a mean error of 47% of the mean difference. The measurements have errors too, and those of different laboratories sometimes differ severalfold. Only 9 of them aren't on metals (Ge(001), Si(001), TiO2(110), graphene), and there the median error is 31% (0.09 eV), or 26% in PBEsol.", "Against 26 measured adsorption energies of metal atoms, nearly all on metals, r²SCAN+rVV10's median error is 26% (0.53 eV; always guessing the measured median gives 15%), and it binds too strongly in 21. That misses our mark of 10%.", "A harder search from other starts, begun on another potential, was made for 19 random cases of this sort (4 slower ones, on the less symmetric faces above all, had not ended, and may do worse). It changed 1 of 18 barriers by over 0.03 eV (+0.12 eV), and 3 more had a value in only one of the searches. Rearranged structures are only met by chance, and it met one over 0.1 eV below the usual search's lowest in 4 of those cases. In one its lowest site was 0.1 eV (3%) lower.", "Thicker or wider slabs of this sort weren't tried with an adatom."], "meanings": "An adsorption energy is from the clean slab and the free atom, and is negative where the atom binds. A barrier for hopping is the highest saddle on the lowest route that was found from the adatom's lowest site to a copy of it, less that site's energy. A structure counts as rearranged, and not as a site, if an atom of the slab has left its place, or if the adatom lies over 2 Å below where it would touch the slab from above (by covalent radii).", "energies_eV": {"barrier for hopping, in the easiest direction": {"r²SCAN+rVV10": 0.32, "rev-vdW-DF2": 0.274, "RPBE": 0.234}, "barrier for hopping, in any other direction": {"r²SCAN+rVV10": 0.326, "rev-vdW-DF2": 0.276, "RPBE": 0.237}, "adsorption energy": {"r²SCAN+rVV10": -2.846, "rev-vdW-DF2": -2.517, "RPBE": -1.966}}, "agreement_between_methods": ["The barrier for hopping spans 0.086 eV among these 3 methods, or 31% of their mean size.", "The adsorption energy spans 0.880 eV among these 3 methods, or 36% of their mean size.", "In rev-vdW-DF2 the saddle that is given here for another direction is the lower one, so there it gives the easiest direction's barrier.", "They agree on the sign of each energy that more than one of them gives."], "rates_per_second": {"about": "At 25, 100, 250 and 400 °C, for crossing one copy of that saddle from the site that its barrier counts from, by transition-state theory with no tunnelling or recrossing. Every method takes r²SCAN+rVV10's prefactors, which treat the adatom alone, on a held slab, as a quantum harmonic oscillator. The prefactors haven't been checked against measurements, and an error of 0.1 eV in a barrier changes a rate 49-fold at 25 °C and 5.6-fold at 400 °C.", "hopping, in the easiest direction": {"prefactor": "1.6e12, 1.6e12, 1.6e12, 1.6e12 (from vibrations of 1.5, 2.2 and 4.0 THz at the site, and 1.9 and 4.2 THz across the saddle)", "r²SCAN+rVV10": "6.3e6, 7.7e7, 1.3e9, 6.5e9", "rev-vdW-DF2": "3.8e7, 3.2e8, 3.7e9, 1.4e10", "RPBE": "1.8e8, 1.1e9, 9.0e9, 2.9e10", "fastest_over_slowest": "28, 15, 6.7, 4.4"}, "hopping, in any other direction": {"prefactor": "1.4e12, 1.4e12, 1.4e12, 1.4e12 (from vibrations of 1.5, 2.2 and 4.0 THz at the site, and 2.4 and 3.8 THz across the saddle)", "r²SCAN+rVV10": "4.4e6, 5.6e7, 1.0e9, 5.1e9", "rev-vdW-DF2": "3.0e7, 2.6e8, 3.1e9, 1.2e10", "RPBE": "1.4e8, 8.9e8, 7.3e9, 2.4e10", "fastest_over_slowest": "32, 16, 7.2, 4.6"}}, "routes_in_r²SCAN+rVV10": {"barrier for hopping, in the easiest direction": "The route runs along [001]. On the corrected potential the route has 2 moves, of 1.9 and 1.9 Å, and advances by (-2.9, 0.0) Å.", "barrier for hopping, in any other direction": "The route runs across [001]. On the corrected potential the route has 3 moves, of 1.9, 1.6 and 1.9 Å, and advances by (0.0, -4.0) Å."}, "sites_and_saddles_in_r²SCAN+rVV10": {"lowest site": {"nearest_neighbours_A": "2 Ni at 2.54, 2 Al at 2.77", "height_over_the_clean_slab's_outermost_atom_A": 1.85, "most_displaced_atom_of_the_slab": "Ni, by 0.08 Å", "adatom's_Bader_charge_e": -0.2, "adatom's_Hirshfeld_moment_muB": 0.0, "change_in_the_work_function_eV": -0.54, "atoms_around_the_adatom_A": "Ag 0.00 0.00 0.00; Ni -1.50 0.00 -2.05; Ni 1.51 0.00 -2.05; Al 0.00 2.04 -1.87; Al 0.00 -2.04 -1.87; Al 0.00 0.00 -3.94; Al -2.87 2.03 -1.86; Al -2.87 -2.03 -1.86; Al 2.88 2.03 -1.86; Al 2.88 -2.03 -1.86"}, "saddle of the hop in the easiest direction": {"energy_over_the_lowest_site_eV": 0.32, "nearest_neighbours_A": "1 Ni at 2.45, 1 Al at 2.57", "height_over_the_clean_slab's_outermost_atom_A": 1.98, "most_displaced_atom_of_the_slab": "Al, by 0.08 Å", "adatom's_Bader_charge_e": -0.24, "adatom's_Hirshfeld_moment_muB": 0.0, "change_in_the_work_function_eV": -0.6, "adatom's_rough_share_of_the_motion_along_the_path": 0.97, "atoms_around_the_adatom_A": "Ag 0.00 0.00 0.00; Ni -0.44 -0.95 -2.21; Al 1.04 1.18 -2.03; Al -1.84 1.12 -1.96; Ni 2.44 -0.89 -2.14; Al 1.02 -2.93 -1.98; Ni -0.43 3.16 -2.17; Al -1.85 -2.92 -1.99; Ni -3.29 -0.89 -2.16"}, "saddle of the hop in another direction": {"energy_over_the_lowest_site_eV": 0.326, "nearest_neighbours_A": "2 Al at 2.52, 1 Ni at 2.80, 1 Ni at 2.86", "height_over_the_clean_slab's_outermost_atom_A": 1.9, "most_displaced_atom_of_the_slab": "Al, by 0.14 Å", "adatom's_Bader_charge_e": -0.43, "adatom's_Hirshfeld_moment_muB": 0.0, "change_in_the_work_function_eV": -0.53, "adatom's_rough_share_of_the_motion_along_the_path": 0.99, "atoms_around_the_adatom_A": "Ag 0.00 0.00 0.00; Al 1.53 -0.05 -2.00; Al -1.53 -0.05 -2.00; Ni 0.00 1.94 -2.02; Ni 0.00 -2.02 -2.02; Ni 0.00 -0.04 -4.02; Ni -2.91 1.99 -2.09; Ni 2.91 1.99 -2.09; Ni -2.91 -2.08 -2.09; Ni 2.91 -2.08 -2.10"}, "other site 1": {"energy_over_the_lowest_site_eV": 0.297, "nearest_neighbours_A": "1 Ni at 2.49, 1 Al at 2.62, 1 Al at 2.63", "height_over_the_clean_slab's_outermost_atom_A": 1.96, "most_displaced_atom_of_the_slab": "Ni, by 0.05 Å", "adatom's_Bader_charge_e": -0.34, "adatom's_Hirshfeld_moment_muB": 0.0, "change_in_the_work_function_eV": -0.59, "atoms_around_the_adatom_A": "Ag 0.00 0.00 0.00; Ni -0.01 1.22 -2.16; Al 1.45 -0.87 -2.00; Al -1.47 -0.87 -1.99; Ni -0.01 -2.88 -2.14; Ni 2.86 1.17 -2.15; Ni -2.88 1.17 -2.15; Al 1.42 3.20 -1.97; Al -1.44 3.20 -1.97; Ni -0.01 -0.85 -4.07"}}, "clean_surface": {"work_function_eV": {"r²SCAN+rVV10": 4.87, "rev-vdW-DF2": 4.87, "RPBE": 4.61}, "top_layer's_d_band_centre_from_the_Fermi_level_eV": {"r²SCAN+rVV10": {"Ni": -1.64}}}, "free_atom": {"moment_muB": {"r²SCAN+rVV10": 1.0, "rev-vdW-DF2": 1.0, "RPBE": 1.0}}, "run_times": ["r²SCAN+rVV10 relaxation of a clean slab (64 atoms): 407 s on 16 vCPUs (AMD EPYC).", "search for sites and paths on the learned potential PET-OMat-S v1.0.0 (65 atoms): 61 s on 8 vCPUs (AMD EPYC).", "r²SCAN+rVV10 single points that steer the search in the DFT code, 2 runs (65 atoms): 13 to 22 s each on one H100.", "search for sites and paths on the learned potential PET-OMat-S v1.0.0, corrected to the DFT points so far, 2 runs (65 atoms): 75 to 125 s each on 8 vCPUs (AMD EPYC, Intel Xeon).", "r²SCAN+rVV10 points that settle a minimum, and its search for lower states, in the DFT code, 2 runs (65 atoms): 32 to 35 s each on one H100.", "r²SCAN+rVV10 points that settle a saddle, and its search for lower states, in the DFT code, 2 runs (65 atoms): 39 to 60 s each on one H100.", "r²SCAN+rVV10 single point of a clean slab, with the search for lower states, in the DFT code (64 atoms): 502 s on 16 vCPUs (AMD EPYC).", "r²SCAN+rVV10 states of a free atom in the DFT code (1 atoms): 31 s on 8 vCPUs (AMD EPYC).", "r²SCAN+rVV10 single points for the adatom's vibrations in the DFT code, 3 runs (65 atoms): 18 to 28 s each on one H100.", "rev-vdW-DF2 relaxation of a clean slab, 2 runs (64 atoms): 36 to 160 s each on 16 vCPUs (AMD EPYC).", "rev-vdW-DF2 single point of a clean slab, with the search for lower states, in the DFT code (64 atoms): 246 s on 16 vCPUs (Intel Xeon).", "rev-vdW-DF2 states of a free atom in the DFT code (1 atoms): 23 s on 8 vCPUs (AMD EPYC).", "rev-vdW-DF2 points that settle a minimum, and its search for lower states, in the DFT code, 2 runs (65 atoms): 27 to 35 s each on one H100.", "rev-vdW-DF2 points that settle a saddle, and its search for lower states, in the DFT code, 2 runs (65 atoms): 26 to 39 s each on one H100.", "RPBE relaxation of a clean slab, 2 runs (64 atoms): 27 to 177 s each on 16 vCPUs (AMD EPYC).", "RPBE single point of a clean slab, with the search for lower states, in the DFT code (64 atoms): 148 s on 16 vCPUs (AMD EPYC).", "RPBE states of a free atom in the DFT code (1 atoms): 10 s on 8 vCPUs (AMD EPYC).", "RPBE points that settle a minimum, and its search for lower states, in the DFT code, 2 runs (65 atoms): 25 to 36 s each on one H100.", "RPBE points that settle a saddle, and its search for lower states, in the DFT code, 2 runs (65 atoms): 35 to 37 s each on one H100."]}